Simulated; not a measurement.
{"formula": "Cr2N", "space_group": "P-31m", "property": "relaxed structure and ground state", "method": {"name": "PBE+D3", "program": "dft", "in_general": "The crystal is relaxed with density functional theory in a plane-wave PAW code, using PBE+D3, with spin. That is PBE, a GGA functional, with the D3(BJ) correction for dispersion forces. DFT starts from a learned potential's guess (PET-MAD or PET-OMat) where that lies near the starting structure, and from the starting structure too where the guess goes far. A few collinear magnetic orders are tried wherever a moment survives, and the relaxation keeps the starting symmetry unless such an order lowers it. All this is at 0 K, for perfectly ordered crystals, without zero-point energy, spin–orbit coupling or a Hubbard U."}, "structure": {"cell": {"a": 4.735, "c": 4.385}, "sites": [["Cr", "6k", 0.3278, 0, 0.2513], ["N", "1a", 0, 0, 0], ["N", "2d", "1/3", "2/3", 0.5]], "relaxed_in": "PBE+D3", "starting_structure": "a measured one from the Crystallography Open Database", "before_relaxation": {"space_group": "P-31m", "cell": {"a": 4.811, "c": 4.477}, "sites": [["Cr", "6k", 0.333, 0, 0.2491], ["N", "1a", 0, 0, 0], ["N", "2d", "1/3", "2/3", 0.5]]}}, "values": {"volume_Å3_per_atom": 9.46, "density_g_per_cm3": 6.9, "formation_energy_eV_per_atom": -0.444, "band_gap_eV": 0.0, "magnetic_order": "antiferromagnetic", "net_spin_moment_μB_per_formula_unit": 0.0, "largest_atomic_spin_moment_μB": 0.46}, "measured": ["Measured at an unlisted temperature: a = 4.811 Å and c = 4.477 Å (Cabana et al., Inorganic Chemistry, 2004; COD 4311894). The relaxed volume is 5.1% smaller. In the measured cell, the relaxed fractional coordinates put every atom within 0.03 Å of its measured place."], "notes_on_the_results": {"notes": ["Relaxed Cr₂N: space group P-31m, 9 atoms in the primitive cell, 9.46 Å³ per atom, 6.90 g/cm³", "Neighbours: Cr has 3 N (1 at 1.90 and 2 at 1.93 Å) and 12 Cr at 2.68 to 2.76 Å. N1 has 6 Cr at 1.90 Å [NCr₆ octahedron]. N2 has 6 Cr at 1.93 Å [NCr₆ octahedron].", "Formation energy: −0.444 eV per atom, from antiferromagnetic bcc Cr (space group Im-3m) and N₂ molecules.", "Magnetism: undecided, since the lowest states are too close to rank with confidence. The results here are for one of them, which is antiferromagnetic, with no net moment. Spins are opposed in 2/3 of the Cr–Cr pairs at 2.69 Å and in 2/3 at 2.72 Å. The spins form alternating (100) layers, 1.4 Å apart. The pairs that N bridges at over 140° are Cr–N–Cr at 3.81 Å (180°) and 3.86 Å (179°), all parallel. The moments within atomic spheres, whose radii are about 0.4 of each atom's shortest bond and so grow with it, are Cr ±0.46 and ±0.42 μB. DFT often gives a metal weak moments that the real one lacks, so these may not be real.", "This is the lowest state found from 19 collinear starts. On the structure relaxed from parallel spins, rougher runs with fewer k-points give the states these energies in meV per Cr, by the share of Cr–Cr pairs that are opposed: this order (2/3 at 2.66 Å, 2/3 at 2.69 Å, 2/3 at 2.72 Å and none at 3.85 Å), −0.6; no moments, 0. With each relaxed and with the full k-points, this state lies 0.7 meV per Cr below the state with weak moments.", "Band gap (PBE+D3): none, so it is a metal. The density of states at the Fermi level, averaged over about 0.1 eV, is 0.99 per eV per atom."]}, "run_times": {"this_calculation": ["PBE+D3 single point, 17 runs: from 11 s (9 atoms, 8×8×8 k-mesh, light settings) to 1.9 min (9 atoms, 8×8×8 k-mesh, spin-polarised, light settings) on 4 vCPUs, summing to 11 min.", "PBE+D3 single point, 6 runs (spin-polarised): from 14 s (18 atoms, 256 k-points, light settings) to 29 s (9 atoms, 1,200 k-points) on 16 vCPUs, summing to 2.0 min.", "PBE+D3 relaxation, 9 runs (spin-polarised): from 9 s (9 atoms, 576 k-points, 7 steps) to 60 s (18 atoms, 600 k-points, 8 steps) on 16 vCPUs, summing to 3.2 min.", "PBE+D3 single point (18 atoms, 256 k-points, spin-polarised, light settings): 14 s on 16 vCPUs (AMD EPYC).", "PBE+D3 single point with band energies (18 atoms, 600 k-points, bands at 386 k-points, spin-polarised): 1.7 min on 16 vCPUs (Intel Xeon).", "s-dftd3, D3 dispersion energies at several volumes (9 atoms): 1 s on 4 vCPUs (Intel Xeon).", "Together these used 2.6 vCPU-hours."]}}